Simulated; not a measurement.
{"formula": "NaCuTe", "space_group": "P4/nmm", "property": "quasiparticle band gap", "method": {"name": "G₀W₀ from r²SCAN with the DFT code's correction for the incomplete basis, without phonons or spin–orbit coupling, but for the values that name the coupling", "program": "The DFT code, with the basis correction from", "known_error": "In our tests on 40 compounds of Cu, G₀W₀ from r²SCAN with the basis correction and the self-energy's diagonal alone missed 26 measured band gaps by 0.3 eV on average (by 14% in the median) and by 0.8 at worst, and was too wide in 6 and too narrow in 20. It lay from 0.19 eV below to 0.78 eV above the 14 measured optical gaps, which excitons can lower, and differed from them by 7% in the median. Spin–orbit coupling was included in those tests."}, "notes": ["For the gap with spin–orbit coupling, each band edge is moved as the coupling moves it in r²SCAN.", "The remaining notes are on the crystal's structure and ground state.", "A real form can lie above another if it is made at high pressure or temperature. DFT can also misrank two forms, as r²SCAN puts rutile above anatase, and hcp Co above bcc."], "caution": "The crystal's structure or ground state is in some doubt; see the notes after the results.", "structure": {"origin_choice": 2, "cell": {"a": 4.361, "c": 7.106}, "sites": [["Na", "2c", 0.25, 0.25, 0.3261], ["Cu", "2a", 0.75, 0.25, 0], ["Te", "2c", 0.25, 0.25, 0.7781]], "relaxed_in": "r²SCAN", "starting_structure": "a measured one from the Crystallography Open Database"}, "values": {"band_gap_eV": 1.93, "gap_type": "direct", "valence_top_at": "Γ", "conduction_bottom_at": "Γ", "least_direct_gap_eV": 1.93, "numerical_error_eV": 0.25, "quasiparticle_weight_at_valence_top": 0.74, "quasiparticle_weight_at_conduction_bottom": 0.8, "gap_between_the_same_states_in_r²SCAN_eV": 1.23, "gap_between_the_same_states_with_bare_exchange_eV": 8.6, "band_gap_with_spin_orbit_eV": 1.77, "least_direct_gap_with_spin_orbit_eV": 1.77}, "ground_state": {"method": "r²SCAN", "program": "dft", "energy_above_hull_meV_per_atom": 34, "band_gap_eV": 1.23, "band_gap_with_spin_orbit_eV": 1.07, "magnetic_order": "none"}, "notes_on_the_results": {"notes": ["On 128 k-points, with the screening and the empty bands cut off at 100 eV, G₀W₀'s gap is an unconverged 1.49 eV between the final edge states. Extrapolating the mesh, from 64 and 128 points, changes that by +0.01 eV. The DFT code's own correction for the incomplete basis, taken from two further runs on that finer mesh, one without it and one with it and with the program's own choice of bands and screening cutoff, changes it by +0.44 eV. The numerical error is about ±0.25 eV, mostly from the basis. The basis's share of that error isn't measured for this crystal, but is taken as 40% of the correction, and at least 0.25 eV.", "The compact d levels of Cu converge very slowly with the basis in GW, so where they form a band edge, the gap rests on the DFT code's correction for that basis, and may be off by a few tenths of an eV.", "As is usual, this G₀W₀ takes only the self-energy's diagonal, and linearises the quasiparticle equation. The weights Z are from the runs without the basis correction.", "The DFT code gives the quasiparticle levels and their correction for the basis, and our own scripts extrapolate them in k-points and interpolate them onto a denser mesh of k-points.", "The remaining notes are on the crystal's structure and ground state.", "Another structure of this formula, one built by analogy with a form of KCuTe, in space group P6_3/mmc, lies 16 meV per atom below the crystal."]}, "run_times": {"this_property": ["G₀W₀@r²SCAN quasiparticle energies with their ground state (6 atoms, 64 k-points, 351 bands, 100 eV screening cutoff): 34 s on 4 vCPUs (Intel Xeon).", "G₀W₀@r²SCAN quasiparticle energies with their ground state (6 atoms, 128 k-points, 351 bands, 100 eV screening cutoff): 25 s on 16 vCPUs (Intel Xeon).", "r²SCAN single point with band energies (6 atoms, 64 k-points, bands at 18 k-points): 6 s on 4 vCPUs (Intel Xeon).", "G₀W₀@r²SCAN quasiparticle energies without the basis correction, with their ground state (6 atoms, 128 k-points, 351 bands, 100 eV screening cutoff): 45 s on 4 vCPUs (Intel Xeon).", "G₀W₀@r²SCAN quasiparticle energies with the basis correction, with their ground state (6 atoms, 128 k-points, 236 bands, 100 eV screening cutoff): 43 s on 4 vCPUs (Intel Xeon).", "r²SCAN+SOC single point with band energies (6 atoms, 64 k-points, with a search for the band edges over many further k-points): 7 s on 16 vCPUs (Intel Xeon).", "Together these used 17 vCPU-minutes."]}}